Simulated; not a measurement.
{"formula": "Zr2FeNiIr2Al2", "space_group": "P-4m2", "property": "magnetic ground state among collinear orders", "method": {"name": "r²SCAN", "program": "dft", "known_error": "On metals of V to Ni other than oxides and halides in our tests, it told rightly whether a magnet has a net moment or is an antiferromagnet in 82 of 96, made strong magnets' net moments 14% too large on average, and gave moments to 13 of 22 that have no magnetic order. Its competing phases and elements may have used any of our builds. Put on one zero, their energies agreed within 0.13 meV per atom in nine of ten, but about one magnetic run in fifty ended in another state."}, "notes": ["The moments are spins alone, and a site's is that within a sphere whose radius is about 0.4 of its atom's shortest bond.", "r²SCAN puts the magnetic metals Cr, Fe and Co too low in energy beside many of their compounds, so one that has been made can seem unstable, most of all where that element is among its competing phases.", "Plain r²SCAN's moments in the antiferromagnetic metals that we tested were about right where the measured ones are large, but 1 to 2 μB too high where those are about 2 μB or less. Plain r²SCAN also gives moments, small or large, to many metals that have no magnetic order."], "caution": "Some of these results are doubtful; see the notes after them.", "structure": {"cell": {"a": 4.424, "c": 6.171}, "sites": [["Zr", "2g", 0, 0.5, 0.25], ["Fe", "1a", 0, 0, 0], ["Ni", "1c", 0.5, 0.5, 0.5], ["Ir", "1b", 0.5, 0.5, 0], ["Ir", "1d", 0, 0, 0.5], ["Al", "2g", 0, 0.5, 0.7536]], "relaxed_in": "r²SCAN", "starting_structure": "a calculated one from the Open Quantum Materials Database"}, "values": {"magnetic_order": "antiferromagnetic", "kind_of_order_is_decided_in_this_method": true, "net_moment_μB_per_formula_unit": 0.0, "site_moments_μB": {"Fe": [1.86, -1.86]}, "list_of_orders": [{"order": "the ground state's order (spins opposed in all of the Fe–Fe pairs at 4.42 Å and all at 6.17 Å)", "energy_meV_per_magnetic_atom": -74}, {"order": "spins opposed in all of the Fe–Fe pairs at 4.42 Å and none at 6.17 Å", "energy_meV_per_magnetic_atom": -70}, {"order": "spins opposed in none of the Fe–Fe pairs at 4.42 Å and all at 6.17 Å (1.2 μB on Fe)", "energy_meV_per_magnetic_atom": -15.3}, {"order": "parallel spins on Fe with Ni opposed (1.2 μB on Fe)", "energy_meV_per_magnetic_atom": 0}]}, "ground_state": {"method": "r²SCAN", "program": "dft", "energy_above_hull_meV_per_atom": 67}, "notes_on_the_results": {"notes": ["By their coarse meshes of k-points, the list's energies can be several meV off.", "Spins are opposed in all of the Fe–Fe pairs at 4.42 Å and in all at 6.17 Å. The spins form alternating (111) layers, 2.8 Å apart.", "This is the lowest state found from 19 collinear starts. The list's distances and energies, per Fe, are from rougher runs with fewer k-points, on one structure close to the final one. With the two compared states relaxed and with the full k-points, this state lies 70 meV per Fe below parallel spins. The list leaves out further states, from +16.8 up.", "Its bands and formation energy have no values with spin–orbit coupling, since the further runs for that didn't find the crystal's magnetic state again.", "The sizes of their spin moments in μB with the coupling, and in brackets without it, are: Fe 1.75 (1.62 to 1.74), Ni 0.00 (0.35), net 0.00 (0.47) per formula unit."]}}